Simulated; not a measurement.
{"formula": "Ga2CrVO6", "space_group": "R3", "property": "band gap and magnetic moments under pressure", "method": {"name": "r²SCAN+U (U = 1 eV on Cr and 1 eV on V), from cells of slightly less and more volume with the shape and atoms relaxed, at 0 K", "program": "dft", "known_error": "In our tests of r²SCAN on nine mostly stiff crystals without moments, the gap's dE/d ln V was on average 1.0 eV from the measured one and its dE/dP 7 meV per GPa, though a soft crystal's error per GPa can be many times that, and those tests say nothing of a magnet's slopes."}, "notes": ["The remaining notes are on the crystal's structure and ground state.", "In our tests on oxides, the gap in r²SCAN with a U missed measured ones by 0.5 eV on average, and was about as often too wide as too narrow.", "r²SCAN+U can choose the wrong magnetic order, or give one to a crystal that really has none."], "caution": "Some of these results are doubtful; see the notes after them.", "values": {"gap_slope_with_pressure_meV_per_GPa": -4.4, "gap_slope_with_log_volume_eV": 1.01, "least_direct_gap_slope_with_log_volume_eV": 0.67, "log_moment_slope_with_log_volume": 0.14, "hydrostatic_bulk_modulus_GPa": 228}, "structure": {"cell": {"a": 5.021, "c": 13.543}, "sites": [["Ga", "3a", 0, 0, 0], ["Ga", "3a", 0, 0, 0.4977], ["Cr", "3a", 0, 0, 0.7038], ["V", "3a", 0, 0, 0.2074], ["O", "9b", 0.0012, 0.3055, 0.1064], ["O", "9b", 0.0053, 0.7001, 0.6073]], "relaxed_in": "r²SCAN+U (U = 1 eV on Cr and 1 eV on V)", "starting_structure": "a calculated one from the Alexandria database"}, "ground_state": {"method": "r²SCAN+U", "program": "dft", "energy_above_hull_meV_per_atom": 33, "band_gap_eV": 1.54, "magnetic_order": "ferromagnetic"}, "notes_on_the_results": {"notes": ["With 2% less and more volume (steps of 0.02 in ln V), and the shape and atoms relaxed, in the same magnetic order, the pressure changes by +4.77 and −4.37 GPa, which is a bulk modulus of 228 GPa. Each 1% of volume changes a by 0.30% and c by 0.40%.", "The r²SCAN+U gap changes by −21 meV when squeezed and by +20 meV when stretched, so dE/d ln V is 1.01 eV and dE/dP is −4.4 meV per GPa.", "The least direct gap changes by −14 meV when squeezed and by +13 meV when stretched, so its dE/d ln V is 0.67 eV and its dE/dP is −2.9 meV per GPa.", "The integral of the spin density's size, which is 0.52 μB per atom, changes by −0.27% when squeezed and by +0.29% when stretched, so d ln m/d ln V is 0.14. The net moment doesn't change.", "A slope of under 1 eV in the volume is within the method's error, so even its sign is unsure."]}, "run_times": {"this_property": ["r²SCAN+U relaxation in a fixed cell, 5 runs (10 atoms, 432 k-points, spin-polarised): from 17 s (1 step) to 27 s (5 steps) on 16 vCPUs (AMD EPYC), summing to 1.8 min.", "r²SCAN+U single point with band energies, 3 runs (10 atoms, 432 k-points, bands at 43 k-points, spin-polarised): 13 s each on 16 vCPUs (AMD EPYC), summing to 39 s.", "Together these used 39 vCPU-minutes."]}}